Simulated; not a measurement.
{"formula": "Ba5SrCa2", "space_group": "Pmc2_1", "property": "relaxed structure and formation energy", "method": {"name": "r²SCAN", "program": "dft", "known_error": "On alloys and other crystals with few anions or none in our tests, it missed measured formation enthalpies by 0.05 eV per atom and volumes by 1.5% on average. Its competing phases and elements may have used any of our builds. Put on one zero, their energies agreed within 0.13 meV per atom in nine of ten, but about one magnetic run in fifty ended in another state."}, "notes": ["A learned potential took the relaxation's first steps, and DFT finished it. No distortion of lower symmetry was looked for, except any that an order of spins or orbitals brings, so the crystal may be unstable against one.", "The hull is built from a list of measured and predicted phases of these elements, in the same method. Most of those were relaxed by a learned potential and then loosely by DFT, which in a few left the potential's cell as it was.", "The states at the Fermi level are averaged over about 0.1 eV.", "A label such as Ba1 counts that element's sites, in the structure's order.", "The formation energy is relative to bcc Ba, fcc Sr (ferromagnetic in r²SCAN, unlike the real metal; the moments lower that metal by about 8 meV per Sr atom) and fcc Ca."], "caution": "Some of these results are doubtful; see the notes after them.", "values": {"formation_energy_eV_per_atom": -0.023, "energy_above_hull_meV_per_atom": 0, "cohesive_energy_eV_per_atom": 2.04, "band_gap_eV": 0.0, "states_at_fermi_level_per_eV_per_atom": 0.44, "unenhanced_sommerfeld_coefficient_mJ_per_K2_per_mol_of_atoms": 1.03, "density_g_per_cm3": 3.02, "volume_Å3_per_atom": 58.67, "magnetic_order": "ferrimagnetic", "kind_of_order_is_decided_in_this_method": false, "net_moment_μB_per_formula_unit": 0.02, "dimensions_of_bonding": 3, "is_polar": true, "nearest_neighbours_Å": {"Ba–Ba": 4.29, "Ba–Ca": 4.29, "Sr–Ca": 4.29}, "neighbours": {"Ba1 and Ba2": "2 Ca at 4.29 to 4.31 Å, 8 Ba at 4.29 to 4.47 Å and 2 Sr at 4.30 to 4.52 Å [anticuboctahedron]", "Ba3 and Ba4": "6 Ba at 4.29 to 4.47 Å, 4 Ca at 4.31 to 4.44 Å and 2 Sr at 4.35 to 4.38 Å [anticuboctahedron]", "Ba5": "4 Ca at 4.29 to 4.51 Å and 8 Ba at 4.32 to 4.45 Å [anticuboctahedron]", "Sr": "4 Ca (2 at 4.29 and 2 at 4.30 Å) and 8 Ba at 4.30 to 4.52 Å [anticuboctahedron]", "Ca1 and Ca2": "8 Ba at 4.29 to 4.51 Å, 2 Sr at 4.29 to 4.30 Å and 2 Ca at 4.34 to 4.44 Å [anticuboctahedron]"}, "lowest_mixture_of_other_formulas": [{"formula": "Ba13Sr2", "space_group": "P-1", "share_of_atoms": 0.721, "formation_energy_eV_per_atom": -0.022, "structure_is_from": "Alexandria"}, {"formula": "Ca", "share_of_atoms": 0.25}, {"formula": "Sr", "share_of_atoms": 0.029}], "energy_above_that_mixture_meV_per_atom": -7}, "structure": {"cell": {"a": 6.995, "b": 8.797, "c": 15.254}, "sites": [["Ba", "2a", 0, 0.0026, 0], ["Ba", "2a", 0, 0.2563, 0.2539], ["Ba", "2a", 0, 0.4943, 0.0084], ["Ba", "2b", 0.5, 0, 0.1716], ["Ba", "2b", 0.5, 0.2596, 0.4212], ["Sr", "2a", 0, 0.2553, 0.7561], ["Ca", "2b", 0.5, 0.2532, 0.9196], ["Ca", "2b", 0.5, 0.4984, 0.6731]], "relaxed_in": "r²SCAN", "before_relaxation": {"source": "a calculated one from the Alexandria database", "space_group": "Pbam", "cell": {"a": 8.507, "b": 17.001, "c": 6.335}, "sites": [["Ba", "2a", 0, 0, 0], ["Ba", "4g", 0.0032, 0.2511, 0], ["Ba", "4h", 0.2498, 0.3763, 0.5], ["Sr", "2c", 0, 0.5, 0], ["Ca", "4h", 0.2481, 0.6247, 0.5]]}}, "notes_on_the_results": {"notes": ["The crystal's relaxation moved far from the starting structure.", "The crystal's relaxation began in space group Pbam with 16 atoms in the primitive cell, and didn't keep that symmetry.", "Another structure of this formula, one from Alexandria in space group Pbam, lies 44 meV per atom above the crystal.", "The magnetic order is undecided, since no other order was obtained on this structure. DFT often gives a metal weak moments that the real one lacks, so this one's may not be real."]}, "run_times": {"relaxation_and_ground_state": ["The learned potential PET-MAD, first guess at the structure, which DFT may not use (16 atoms): 13 s on 4 vCPUs (AMD EPYC).", "r²SCAN single point, 2 runs (16 atoms): 34 s (48 k-points, light settings) and 2.8 min (12 k-points, spin-polarised) on 4 vCPUs (Intel Xeon).", "r²SCAN single point, 27 runs (spin-polarised, light settings): from 29 s (16 atoms, 48 k-points) to 16 min (64 atoms, 32 k-points) on 16 vCPUs, summing to 47 min.", "r²SCAN relaxation, 21 runs: from 25 s (16 atoms, 96 k-points, 2 steps) to 28 min (32 atoms, 32 k-points, spin-polarised, 9 steps) on 16 vCPUs, summing to 2.3 h.", "r²SCAN relaxation (64 atoms, 36 k-points, spin-polarised, 6 steps): 24 min on 32 vCPUs (AMD EPYC).", "r²SCAN single point with band energies (16 atoms, 144 k-points, bands at 86 k-points, spin-polarised): 5.9 min on 16 vCPUs (AMD EPYC).", "Together these used 64 vCPU-hours."]}}